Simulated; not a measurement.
{"formula": "Lu6WO12", "space_group": "R-3", "property": "point defect", "of": {"defect": "O vacancy", "site": ["O", "18f", 0.0301, 0.2209, 0.3981]}, "method": {"name": "r²SCAN supercell at one k-point, searched from several starting structures in PBEsol, corrected for its size, and set against HSE06's band edges", "program": "VASP 6.6.1, with our DFT code for the band edges and the permittivity, and pydefect 0.10.1 for the correction", "known_error": "Seven anion vacancies' levels were 0.6 eV from measured ones on average; formation energies were 0.5 eV off for Schottky and Frenkel pairs, nearly all in halides, and a like calculation of neutral oxygen vacancies was 0.8 eV off."}, "notes": ["In such a compound of W, HSE06's gap may be too wide as well as too narrow, and the levels' depths err with it. The edges' error also passes into the formation energies of charged states, and of those with a shallow or localised carrier.", "The remaining notes are on the crystal's structure and ground state.", "In a wide-gap oxide of Ti, V, Nb, Ta, Mo or W, the gap in r²SCAN is typically 0 to 15% below the measured edge of absorption, by our tests.", "With spin–orbit coupling a gap in r²SCAN is usually too narrow, so it needn't be nearer the real one than the gap without."], "caution": "Some of these results are doubtful; see the notes after them.", "values": {"host_band_gap_eV": 4.32, "stable_charges": [2, 1, 0], "further_charges_may_be_stable": true, "transition_levels": [{"charges": "+2/+1", "above_valence_band_eV": 3.23, "below_conduction_band_eV": 1.08}, {"charges": "+1/0", "above_valence_band_eV": null, "below_conduction_band_eV": null}], "formation_energy_with_fermi_level_at_valence_band_top_eV": {"+2": -4.29, "+1": -1.06, "0": null}, "formation_energy_with_fermi_level_in_mid_gap_eV": 0.02, "growth_for_these_energies": {"favours_the_defect": "most", "chemical_potentials_from_elements_at_0_K_eV": {"O": -3.48}, "in_equilibrium_with": ["elemental W", "solid Lu₂O₃ from the Materials Project"]}, "opposite_growth": {"chemical_potentials_from_elements_at_0_K_eV": {"O": -1.1}, "in_equilibrium_with": ["O₂ gas at 1000 K and 1 bar"], "adds_to_formation_energy_eV": 2.38}, "unpaired_electrons": {"+2": 0, "+1": 1}, "capture_of_a_carrier": {"charge_before": 1, "captures": "hole", "zero_phonon_line_eV": 3.23, "relaxation_energy_eV": 0.99, "mean_phonon_energy_meV": 73, "huang_rhys_factor": 13.6, "classical_barrier_to_nonradiative_capture_eV": 1.27, "emission_peak_if_radiative_eV": 2.24, "emission_width_at_300_K_eV": 0.67}}, "structure": {"cell": {"a": 9.601, "c": 9.118}, "sites": [["Lu", "18f", 0.0395, 0.2535, 0.6422], ["W", "3a", 0, 0, 0], ["O", "18f", 0.0301, 0.2209, 0.3981], ["O", "18f", 0.0338, 0.1836, 0.8852]], "relaxed_in": "r²SCAN", "starting_structure": "a calculated one from the Alexandria database"}, "ground_state": {"method": "r²SCAN", "program": "our DFT code", "energy_above_hull_meV_per_atom": 0, "magnetic_order": "none"}, "notes_on_the_results": {"notes": ["Charges from +2 to 0 were calculated, in a supercell of 76 atoms whose images lie 9.6 Å apart. There, at one mean-value k-point, away from Γ, VASP relaxed six defect structures with PBEsol, and then, with r²SCAN, the best at each charge that the defect held. A relaxation stops, often at its first step in the second functional, once it is predicted to gain under 4 meV more in the first or 8 meV in the second, and that gain is counted. One that runs out of steps may have up to 50 meV left. The size correction (after Kumagai and Oba) uses a static permittivity of 18 to 27 by axis. Of two sites it is on the one that is lowest at a charge of +2, by 0.15 eV in PBEsol. Its other charges were started only there, and on another site its levels may differ.", "Aligned by the mean electrostatic potential, HSE06's valence-band top lies 0.96 eV below r²SCAN's, and its conduction-band bottom 0.40 eV above r²SCAN's, whose gap is 2.96 eV with the supercell's settings. These values leave out spin–orbit coupling, which narrows the ground state's gap by 0.24 eV. Unless it is said below, a deep level stays put while those edges move, so its depth changes by that edge's shift.", "The level (+1/0) isn't given: a further electron may well be held like the one before it, but this method can't show how deeply. It isn't known whether the defect can turn negative.", "At a charge of +2, its 4 nearest Lu (at first 2.14 to 2.24 Å away) move by 0.1 to 0.4 Å outwards. At a charge of +1, with one unpaired electron and 85% of the atoms' spin on one W, its 4 nearest Lu (at first 2.14 to 2.24 Å away) move by 0.1 to 0.4 Å outwards.", "At a charge of +1 the defect can capture a hole from the valence-band top, which frees 3.23 eV. The atoms then move, by 2.0 amu^½ Å in mass-weighted distance, and give 0.99 eV to phonons, so the emission peaks at 2.24 eV. Of that relaxation, 0.31 eV is the correction for the cell's size, mostly for the ions' polarisation beyond it. The motion and its forces are only those within the cell. By the forces that set off that motion, the phonons' mean energy is 73 meV, and so the Huang–Rhys factor is 14. That makes the band 0.63 eV wide at half its height in the cold, and 0.67 eV at 300 K. The two states' parabolas cross 1.3 eV up, which is the classical barrier to capture without light. Any error in HSE06's gap passes into these energies. Stiff modes rule the phonons' mean energy, so the Huang–Rhys factor is a lower bound. In our tests in GaN, this method's emission peaks were 0.15 to 0.9 eV too low.", "These further numbers aren't settled. By r²SCAN's own states, at +2, +1 and 0, (+1/0) lies 0.69 eV inside the conduction band. A carrier in a wide orbital is counted from its band edge there, and moves with it from r²SCAN to HSE06. The energy of so spread an electron depends on the cell. At its one k-point, the perfect crystal's lowest empty level lies 0.00 eV above the conduction-band bottom.", "These numbers aren't settled, and are only for information. With the Fermi level at the valence-band top, the formation energy came out at 3.16 eV or less at a charge of 0. A bound isn't a run's energy, but that of the next charge with a weakly bound carrier added.", "O₂ is taken as no richer than at 1000 K and 1 bar, and all else is at 0 K. With the Fermi level less than 2.15 eV above the valence-band top its energy is below zero, so it would form until it had pushed the Fermi level back."]}, "run_times": {"this_property": ["Our DFT code, r²SCAN single point (19 atoms, 54 k-points): 7 s on 4 vCPUs (AMD EPYC 9R45).", "Our DFT code, HSE06 single point with band energies (19 atoms, 3×3×3 k-mesh, bands at 4 k-points): 88 s on 16 vCPUs (AMD EPYC).", "Our DFT code, r²SCAN single point with band energies (19 atoms, 100 k-points, bands at 4 k-points): 15 s on 4 vCPUs (AMD EPYC).", "Our DFT code, r²SCAN DFPT Γ-point phonons, permittivity and Born charges with their ground state (19 atoms, 54 k-points, further k-points of its own for the field's response): 4.3 min on 4 vCPUs (Intel Xeon Platinum 8488C).", "pydefect, finite-size charge corrections, 8 runs: 2 to 3 s each on 4 vCPUs (AMD EPYC), summing to 19 s.", "Its runs, timed or not, include those on the perfect crystal, and any on an element, but not those behind its hull of competing phases."]}}